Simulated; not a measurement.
{"formula": "CoSnTeO6", "space_group": "P-31c", "property": "Bader charges", "method": {"name": "r²SCAN+U (U = 2.3 eV on Co), with Bader's analysis of the density", "program": "our DFT code", "known_error": "In our tests on over 100 crystals, our DFT code's and VASP's mean charges of an element differed by 0.01 e in the median, and by about 0.3 e at most, in perchlorates, where our DFT code's match a calculation with all the electrons."}, "notes": ["A Bader charge is not an oxidation state: in a salt it's usually smaller, and in an alloy it also counts how the atoms share the space.", "Our own script averages the atoms' charges, and gives any maximum of the density on a bond between two like atoms of a non-metal or metalloid to those atoms.", "The values leave out spin–orbit coupling.", "The remaining notes are on the crystal's structure and ground state.", "In our tests on oxides, the gap in r²SCAN with a U missed measured ones by 0.5 eV on average, and was about as often too wide as too narrow.", "r²SCAN+U can choose the wrong magnetic order, or give one to a crystal that really has none."], "values": {"mean_charges_e": {"Co": 1.5, "Sn": 2.57, "Te": 3.4, "O": -1.25}, "mean_basin_volumes_Å3": {"Co": 10.0, "Sn": 9.9, "Te": 8.5, "O": 12.8}}, "structure": {"cell": {"a": 5.216, "c": 8.913}, "sites": [["Co", "2b", 0, 0, 0], ["Sn", "2c", "1/3", "2/3", 0.25], ["Te", "2d", "2/3", "1/3", 0.25], ["O", "12i", 0.0189, 0.3603, 0.631]], "relaxed_in": "r²SCAN+U (U = 2.3 eV on Co)", "starting_structure": "a calculated one from the Alexandria database"}, "ground_state": {"method": "r²SCAN+U", "program": "our DFT code", "energy_above_hull_meV_per_atom": 63, "magnetic_order": "antiferromagnetic"}, "run_times": {"this_property": ["Our DFT code, r²SCAN+U single point with Bader charges (18 atoms, 245 k-points, spin-polarised): 29 s on 16 vCPUs (AMD EPYC)."]}}